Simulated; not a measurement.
{"formula": "RbSmO2", "space_group": "R-3m", "property": "Seebeck coefficient against doping and temperature", "of": {"carriers": "electrons"}, "method": {"name": "Boltzmann equation at a constant relaxation time, on HSE06's bands without spin–orbit coupling, as our own script fitted them to its levels and r²SCAN's", "program": "Our DFT code and BoltzTraP2 26.3.1", "known_error": "In our only tests with gaps over 1 eV in r²SCAN, on three oxides and TiCoSb, whose gaps reach 2.2 eV, it fell short of all 14 measured coefficients, typically by a third. Those tests were with spin–orbit coupling."}, "notes": ["BoltzTraP2 interpolated the bands from 340 k-points that symmetry leaves distinct, and misses further points near the edges by about 2 meV.", "Each mass is that of one parabolic band with as many electrons and the same conductivity or Seebeck coefficient.", "The values without an axis are for grains of all orientations side by side.", "While one sign of carrier conducts, the coefficient depends on how the relaxation time changes with energy, and not on its length. The second set of values has scattering in proportion to the density of states, which in doped crystals missed measurements by more, nearly always falling short, and sometimes had the wrong sign.", "The highest power factor is sought among the dopings of 10¹⁷ to 10²¹ per cm³ that give the coefficient the carriers' own sign, and leave the Fermi level within 0.5 eV of the gap.", "Doping only moves the Fermi level in the static crystal's bands, which is crude at 10²¹ per cm³. Phonon drag and polarons are left out, and whether the crystal can be so doped or so heated isn't calculated.", "The remaining notes are on the crystal's structure and ground state.", "Sm is calculated as trivalent, with its 4f electrons held in the core, so their moment and levels are left out. Its PAW file is pslibrary's, regenerated with an added f projector that was set by agreement with VASP.", "Sm's empty 4f level may really lie below the conduction band, and narrow the gap.", "The gap in r²SCAN is usually too narrow, unless a real 4f level lies inside it."], "caution": "Some of these results are doubtful; see the notes after them.", "values": {"net_doping_per_cm3": [1e+18, 1e+19, 1e+20, 1e+21], "seebeck_coefficient_microvolt_per_K": {"300 K": [-528, -332, -150, -40], "600 K": [-619, -421, -229, -80], "900 K": [-673, -475, -281, -114]}, "seebeck_coefficient_with_scattering_by_density_of_states_microvolt_per_K": {"300 K": [-479, -284, -114, -23], "600 K": [-571, -374, -186, -48], "900 K": [-623, -425, -232, -73]}, "seebeck_coefficient_by_axis_microvolt_per_K": {"a": {"300 K": [-528, -332, -150, -40], "600 K": [-619, -421, -229, -79], "900 K": [-673, -475, -280, -114]}, "c": {"300 K": [-528, -332, -150, -40], "600 K": [-619, -422, -230, -80], "900 K": [-674, -476, -281, -114]}}, "conductivity_over_relaxation_time_1e18_per_ohm_m_s": {"300 K": [0.048, 0.48, 4.7, 46], "600 K": [0.047, 0.47, 4.7, 45], "900 K": [0.046, 0.46, 4.6, 45]}, "conductivity_over_relaxation_time_by_axis_1e18_per_ohm_m_s": {"a": {"300 K": [0.049, 0.49, 4.8, 46], "600 K": [0.048, 0.48, 4.7, 46], "900 K": [0.047, 0.47, 4.7, 45]}, "c": {"300 K": [0.046, 0.46, 4.6, 45], "600 K": [0.046, 0.46, 4.6, 44], "900 K": [0.045, 0.45, 4.5, 44]}}, "fermi_level_above_the_conduction_band_bottom_eV": {"300 K": [-0.09, -0.03, 0.05, 0.27], "600 K": [-0.24, -0.12, 0.01, 0.26], "900 K": [-0.41, -0.23, -0.04, 0.24]}, "conductivity_mass_in_electron_masses": {"300 K": [0.59, 0.59, 0.59, 0.62], "600 K": [0.6, 0.6, 0.6, 0.62], "900 K": [0.61, 0.61, 0.61, 0.63]}, "seebeck_mass_in_electron_masses": {"300 K": [1.3, 1.3, 1.3, 1.4], "600 K": [1.3, 1.3, 1.3, 1.4], "900 K": [1.3, 1.3, 1.4, 1.4]}, "highest_power_factor_over_relaxation_time_1e10_W_per_m_K2_s": {"300 K": 11, "600 K": 31, "900 K": 58}, "doping_at_that_power_factor_per_cm3": {"300 K": 1e+20, "600 K": 4e+20, "900 K": 9e+20}, "seebeck_coefficient_at_that_power_factor_microvolt_per_K": {"300 K": -130, "600 K": -127, "900 K": -120}, "gap_of_these_bands_eV": 4.93}, "structure": {"cell": {"a": 3.582, "c": 19.619}, "sites": [["Rb", "3a", 0, 0, 0], ["Sm", "3b", 0, 0, 0.5], ["O", "6c", 0, 0, 0.2267]], "relaxed_in": "r²SCAN", "starting_structure": "a measured one from the Crystallography Open Database"}, "ground_state": {"method": "r²SCAN", "program": "our DFT code", "energy_above_hull_meV_per_atom": 0, "magnetic_order_without_4f_moments": "none"}, "notes_on_the_results": {"notes": ["The bands are r²SCAN's, corrected by a fit to HSE06's own levels at 60 k-points. Near the edges the fit misses a point that is left out of it by about 1 meV, on average.", "The bands have a gap of 4.93 eV, against a gap of 3.93 eV in r²SCAN. The 4f electrons of Sm are held in the core. That leaves out their moments, which would scatter the carriers, and their levels, which may lie in the gap and trap them.", "Within 0.3 eV of their bottom, the conduction bands have minima at the zone-boundary point k = (0, 0.5, 1) (3 valleys). Here k is in the reciprocal axes of the conventional cell. Valleys with a barrier of under 15 meV between them count as one.", "These bands leave out spin–orbit coupling, which our DFT code can't give with the PAW files that we made to hold 4f in the core. It would change the coefficient wherever it splits or moves a band's edge. In VASP's r²SCAN, the bands have a gap of 3.90 eV with it, and a gap of 3.95 eV without."]}, "run_times": {"this_property": ["Our DFT code, r²SCAN single point with band energies, 5 runs (4 atoms, 196 k-points): from 4 s (bands at 71 k-points) to 7 s (bands at 245 k-points) on 4 vCPUs (AMD EPYC), summing to 26 s.", "Gaussian-process model of a hybrid's correction to the bands, 3 runs: 1 to 2 s each on 4 vCPUs (AMD EPYC), summing to 5 s.", "Our DFT code, HSE06 single point with band energies, 2 runs (4 atoms, 81 k-points, light settings): 60 s (bands at 20 k-points) and 1.8 min (bands at 28 k-points) on 16 vCPUs (AMD EPYC).", "BoltzTraP2, band interpolation and Boltzmann transport (4 atoms, 5 bands, 340 irreducible k-points): 7 s on 4 vCPUs (AMD EPYC).", "BoltzTraP2, band interpolation and search for valleys (4 atoms, 5 bands, 340 irreducible k-points): 5 s on 4 vCPUs (AMD EPYC).", "Together these used 47 vCPU-minutes."]}}